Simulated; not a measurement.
{"formula": "CaI2", "space_group": "P-3m1", "property": "refractive index and optical absorption", "method": {"name": "r²SCAN with spin–orbit coupling, by independent particles, with the shift that would give HSE06's gap without the coupling, and without excitons, local fields or phonons", "program": "dft", "known_error": "In our tests it missed 15 measured gaps of compounds of Tl, Pb or Bi by 0.4 eV on average, mostly too low, and eight refractive indices were 4% too high."}, "notes": ["Each transition is smeared by 0.1 eV, which limits how well an onset is placed.", "Local fields would lower the index and the absorption most for light polarised perpendicular to its layers. In our tests on four layered semiconductors, that index less the one within the layers was 0.2 to 0.6 too high, so a large birefringence may be half the real one, and a small one many times too small or of the wrong sign.", "The onsets rest on HSE06's gap, which is too narrow in such halides, and leave out excitons, which lower a real edge and so take back part of that error. In our tests on five, that gap lay from 1.5 eV under the measured edge of absorption to 0.3 above it.", "The remaining notes are on the crystal's structure and ground state.", "The gap of a halide in r²SCAN+rVV10 is typically 25 to 35% too narrow, by our tests.", "With spin–orbit coupling a gap in r²SCAN+rVV10 is usually too narrow, so it needn't be nearer the real one than the gap without."], "caution": "The crystal's structure or ground state is in some doubt; see the notes after the results.", "structure": {"cell": {"a": 4.468, "c": 6.975}, "sites": [["Ca", "1a", 0, 0, 0], ["I", "2d", "1/3", "2/3", 0.254]], "relaxed_in": "r²SCAN+rVV10", "starting_structure": "a calculated one from the Materials Project"}, "values": {"refractive_index_at_long_wavelengths": 1.94, "electronic_permittivity": 3.76, "refractive_index_at_589_nm": 2.0, "refractive_index_at_589_nm_by_polarisation": {"across c": 2.0, "along c": 1.98}, "birefringence_at_long_wavelengths": 0.02, "birefringence_at_589_nm": 0.024, "abbe_number": 23, "onset_of_direct_absorption_at_1_per_μm_eV": 4.98, "onset_above_band_gap_eV": 0.71, "onset_of_direct_absorption_at_10_per_μm_eV": 5.03, "direct_absorption_at_589_nm_per_μm": 0, "efficiency_of_an_ideal_solar_cell_0.5_μm_thick_by_direct_absorption_percent": 0.0}, "measured": ["Measured: refractive index 1.8 (at 410 nm).", "Measured: refractive index 1.743 (at 589 nm, in the basal plane).", "Measured: refractive index 1.652 (at 589 nm, along c)."], "ground_state": {"method": "r²SCAN+rVV10", "program": "dft", "energy_above_hull_meV_per_atom": 0, "magnetic_order": "none"}, "notes_on_the_results": {"notes": ["Every transition is moved up by 0.50 eV, which without the coupling would make the least direct gap 5.21 eV, as in HSE06. The coupling narrows r²SCAN's least direct gap by 0.23 eV, to 4.47 eV, which the shift makes 4.98 eV. It narrows r²SCAN's band gap by 0.28 eV, and the same change turns the 4.55 eV in HSE06 into 4.27 eV.", "Up to 12 eV, the mean ε₂, smoothed, has a peak of 6.8 at 7.4 eV.", "Without the coupling, by the same functional and shift, absorption would reach 1 per μm at 5.21 eV, which is 0.66 eV above its band gap of 4.55 eV; the index at 589 nm would be 1.99; the Abbe number would be 23.9; a film's efficiency would be 0.0%.", "The remaining notes are on the crystal's structure and ground state.", "Learned potentials relaxed some other structures of this formula and put them higher, and DFT didn't calculate them, so one may still be lower."]}, "run_times": {"this_property": ["r²SCAN single point, 2 runs (3 atoms): 6 s (100 k-points) and 8 s (450 k-points) on 4 vCPUs (Intel Xeon).", "r²SCAN single point with band energies, 2 runs (3 atoms, 100 k-points): 7 s (bands at 34 k-points) and 9 s (bands at 69 k-points) on 4 vCPUs.", "HSE06 single point with band energies (3 atoms, 75 k-points, bands at 4 k-points): 9 s on 16 vCPUs (AMD EPYC).", "r²SCAN+SOC single point with band energies (3 atoms, 100 k-points, with a search for the band edges over many further k-points): 5 s on 16 vCPUs (AMD EPYC).", "r²SCAN+SOC single point with independent-particle optics (3 atoms, 240 k-points, 30,000-point k-mesh for the optics, 52 empty bands): 10 min on 32 vCPUs (AMD EPYC).", "r²SCAN single point with independent-particle optics (3 atoms, 240 k-points, 30,000-point k-mesh for the optics, 26 empty bands): 88 s on 16 vCPUs (AMD EPYC).", "r²SCAN single point with independent-particle optics (3 atoms, 196 k-points, 26 empty bands): 86 s on 4 vCPUs (AMD EPYC).", "Together these used 5.9 vCPU-hours."]}}